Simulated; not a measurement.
{"material": "A monolayer of NbOBr₂, of NbOI₂'s type, at −2% biaxial strain", "series": ["A monolayer of NbOBr₂: the biaxial strain changes"], "method": "Plane-wave PAW DFT in VASP, with static nuclei and a dipole correction, for a free-standing layer. It's relaxed in r²SCAN+rVV10 at 700 eV and 8×6 k-points, and everything is relaxed again in each of r²SCAN, PBEsol and LDA. The strain is from each method's own relaxed lattice (positive is tensile), and is held. No larger cell was tried, so an antipolar or other form could lie lower. HSE06 gives single points on the r²SCAN+rVV10 structures, at 450 eV and 6×4 k-points. Levels are generalised Kohn–Sham ones, on the mesh and the lines of symmetry, or for HSE06 on its mesh and at the main method's edges and valleys. Spin–orbit coupling is left out unless it's named, and starts with spin were tried in r²SCAN+rVV10. The layer's type of structure is assumed, and it may never have been made in that form. The polar form is tested by shaking it and relaxing it again without symmetry, in one cell. A reversal is the same in every cell, on the polar form's lattice. Its path is a climbing-image elastic band without symmetry, by way of the lowest of several forms that lie midway between the polarities. Any other of those that lies under that band's top gets a band too, and the lowest top, to within 1%, is the barrier. It's tested for a lower way beside it, by its curvatures or, if it's a midway form, by a shake. HSE06's barrier is only the highest of its energies at the summits and wells of r²SCAN+rVV10's path, and not its own saddle's. Real layers switch by nuclei and moving walls, so the barrier gives no coercive field or Curie temperature. The FFT grids are set by hand, so that compared runs share them, and VASP warns wherever one is under its accurate size.", "definitions": "The layer has metal–oxygen chains along x, which halogens bridge along y, in a rectangular cell of 8 atoms. Its polar shift is the metals' along x, from midway between their oxygens. The pairing is the difference between the long and short metal–metal distances along y. The polarisation is the dipole per area, from Berry phases on the straight way from no shift, and the effective charge is a metal's share of that dipole over the shift.", "known_errors": ["Against measurements, r²SCAN+rVV10's mean absolute error, as a share of their mean, is 0.4% for lattice constants (16 values; 8% in changes between like cases, with 15 of 16 the right way; mark met); 21% for polar displacements in the types of NbOI₂ and CuInP₂S₆ (8 values, mostly too low; 33% in changes between like cases, with 5 of 5 the right way; mark missed); 5% for the metals' pairing in NbOI₂'s type (3 values, mostly too high; 16% in changes between like cases, with 3 of 3 the right way; mark met); and it's right on whether one cell is polar, antipolar or centred for 17 of 17 compounds (mark met). The marks are our own, and were set beforehand. Nearly all those measurements are of bulk crystals, and some at room temperature. They don't include the lattices of SnS, SnSe, GeS or GeSe, on which the methods differ far more.", "Polarisations and barriers weren't checked against measurements. In an early sample of these monolayers, r²SCAN+rVV10's barriers differ from the RPA's by 4.6% (4 cases, mostly above, and 8% at worst). A barrier depends steeply on the lattice. Repeats with other shakes and four times the search found no lower form, and moved the relaxed barriers by up to 0.2 meV a cell in SnS, GeSe and In₂Se₃, and 2.5 meV (0.9%) in CuInP₂S₆.", "In an early sample, Quantum ESPRESSO differs from VASP by 0.1% (2 cases, mostly below, and 0.8% at worst) in the polarisation, and 3.0% (2 cases, and 47% at worst) in the barrier. Each such percentage is the sum of the differences' sizes over the sum of the values'. A later case can differ by more than the sample's worst.", "Band edges and gaps weren't checked against measurements. These methods' gaps, HSE06's included, are usually under a free layer's quasiparticle gap."], "verdict": {"r²SCAN+rVV10": "It has no polar well of 0.1 meV a cell or more.", "r²SCAN": "It has no polar well of 0.1 meV a cell or more.", "PBEsol": "It has no polar well along x. When shaken it falls by 1.2 meV a cell, to a form whose shift is 0.00 Å in size. So no barrier is given.", "LDA": "It has no polar well along x. When shaken it falls by 10.8 meV a cell, to a form whose shift is 0.00 Å in size. So no barrier is given.", "methods_agree_on_whether_it_has_a_stable_polar_form": "yes"}, "form_relaxed_from_a_polar_start": {"r²SCAN+rVV10": {"lattice_A": [3.792, 6.859], "thickness_A": 4.24, "polar_shift_A": 0.001, "pairing_A": 0.943}, "r²SCAN": {"lattice_A": [3.808, 6.892], "thickness_A": 4.24, "polar_shift_A": 0.023, "pairing_A": 0.956}, "PBEsol": {"lattice_A": [3.786, 6.826], "thickness_A": 4.2, "polar_shift_A": 0.0, "pairing_A": 0.912}, "LDA": {"lattice_A": [3.738, 6.765], "thickness_A": 4.17, "polar_shift_A": 0.0, "pairing_A": 0.89}, "r²SCAN+rVV10_bonds_A": ["Nb: 2 O at 1.90, 2 Br at 2.58, 2 Br at 2.67"], "tension_along_x_and_y_N_per_m": {"r²SCAN+rVV10": [-3.11, -1.6], "r²SCAN": [-2.58, -1.61], "PBEsol": [-3.21, -1.44], "LDA": [-4.52, -1.36]}, "gap_eV": {"r²SCAN+rVV10": 1.121, "r²SCAN": 1.08, "PBEsol": 0.733, "PBEsol with spin–orbit coupling": 0.728, "LDA": 0.674, "HSE06": 1.831}, "valence_and_conduction_edges_against_the_vacuum_above_eV": {"r²SCAN+rVV10": [-6.057, -4.937], "r²SCAN": [-6.05, -4.97], "PBEsol": [-5.665, -4.932], "PBEsol with spin–orbit coupling": [-5.658, -4.929], "LDA": [-5.842, -5.168], "HSE06": [-6.508, -4.677]}, "their_places": {"r²SCAN+rVV10": ["0.58 of the way from X to S", "Y"], "PBEsol with spin–orbit coupling": ["S", "Γ"], "HSE06": ["0.58 of the way from X to S", "Y"]}}, "other_forms'_energies_on_that_lattice_meV_per_cell": {"with no polar shift": {"r²SCAN+rVV10": 0.0, "r²SCAN": 0.05, "PBEsol": 0.0, "LDA": 0.0}, "with the cell's two metals shifted opposite ways": {"r²SCAN+rVV10": "relaxes to no shift", "r²SCAN": "relaxes to no shift", "PBEsol": "relaxes to no shift", "LDA": "relaxes to no shift"}}, "r²SCAN+rVV10_structure_relaxed_from_a_polar_start": {"cell_A": [[3.7918, 0.0, 0.0], [0.0, 6.8588, 0.0], [0.0, 0.0, 19.0]], "fractional_positions": {"Nb": "0.0129 0.7844 0.5000; 0.0129 0.2156 0.5000", "O": "0.5127 0.7701 0.5000; 0.5127 0.2299 0.5000", "Br": "0.0127 0.0000 0.6115; 0.0127 0.0000 0.3885; 0.0126 0.5000 0.5962; 0.0126 0.5000 0.4038"}}, "run_times": ["r²SCAN+rVV10 relaxation in VASP, 6 runs (8 atoms): 399 to 1,913 s each on 16 vCPUs (AMD EPYC, Intel Xeon).", "r²SCAN+rVV10 single point and bands in VASP (8 atoms): 409 s on 32 vCPUs (AMD EPYC).", "r²SCAN+rVV10 relaxation in VASP, 2 runs (8 atoms): 1,326 to 1,725 s each on 32 vCPUs (AMD EPYC).", "r²SCAN relaxation in VASP, 4 runs (8 atoms): 271 to 1,913 s each on 16 vCPUs (AMD EPYC).", "r²SCAN single point and bands in VASP (8 atoms): 354 s on 32 vCPUs (AMD EPYC).", "r²SCAN relaxation in VASP, 2 runs (8 atoms): 1,343 to 1,565 s each on 32 vCPUs (Intel Xeon).", "PBEsol relaxation in VASP, 5 runs (8 atoms): 142 to 1,211 s each on 16 vCPUs (AMD EPYC).", "PBEsol single point and bands in VASP (8 atoms): 304 s on 32 vCPUs (Intel Xeon).", "PBEsol single point and bands with spin–orbit coupling in VASP (8 atoms): 1,736 s on 32 vCPUs (AMD EPYC).", "LDA relaxation in VASP, 5 runs (8 atoms): 125 to 1,382 s each on 16 vCPUs (AMD EPYC, Intel Xeon).", "LDA single point and bands in VASP (8 atoms): 195 s on 32 vCPUs (AMD EPYC).", "HSE06 single point in VASP (8 atoms): 1,147 s on 32 vCPUs (AMD EPYC).", "r²SCAN+rVV10 single points with spin in VASP (8 atoms): 2,643 s on 16 vCPUs (AMD EPYC)."]}